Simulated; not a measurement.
{"formula": "BaCo2O4", "space_group": "Pmmn", "property": "electric field gradients and quadrupole couplings", "method": {"name": "r²SCAN+U (U = 2.3 eV on Co)", "program": "dft", "known_error": "In our tests on 74 crystals, none a known magnet or with a U, 83 quadrupole couplings lay typically 10% from the measured ones, but small ones can be far off, and in four salts with nearly degenerate d orbitals Fe's Mössbauer splittings were mostly 1.6 to 3 times too large."}, "notes": ["The gradients are for atoms at rest. Vzz is the tensor's principal value of largest size. A coupling is the size of eQVzz/h, for the isotope's tabulated quadrupole moment Q (Stone, IAEA, INDC(NDS)-0833, 2021). A site's number counts its element's sites in the structure's order.", "The remaining notes are on the crystal's structure and ground state.", "In a compound of low-spin Fe, Co or Ni without moments, the gap in r²SCAN+U can be too wide as well as too narrow."], "structure": {"origin_choice": 2, "cell": {"a": 5.736, "b": 12.08, "c": 4.984}, "sites": [["Ba", "2a", 0.25, 0.25, 0.1276], ["Ba", "2b", 0.25, 0.75, 0.4452], ["Co", "4c", 0, 0, 0], ["Co", "4e", 0.25, 0.0022, 0.4993], ["O", "4e", 0.25, 0.0822, 0.8263], ["O", "4e", 0.25, 0.579, 0.1616], ["O", "8g", 0.0021, 0.583, 0.666]], "relaxed_in": "r²SCAN+U (U = 2.3 eV on Co)", "starting_structure": "a guess, made by putting other elements into another crystal's structure, and relaxing or resizing it with learned potentials"}, "values": {"sites": {"Ba1": {"Vzz_1e21_V_per_m2": -36.3, "asymmetry": 0.28, "isotope": "137Ba", "quadrupole_coupling_size_MHz": 207, "highest_NQR_line_MHz": 105}, "Ba2": {"Vzz_1e21_V_per_m2": -39.4, "asymmetry": 0.32, "isotope": "137Ba", "quadrupole_coupling_size_MHz": 225, "highest_NQR_line_MHz": 114}, "Co1": {"Vzz_1e21_V_per_m2": -3.23, "asymmetry": 0.13, "Vzz_axis": "towards a neighbouring O", "isotope": "59Co", "quadrupole_coupling_size_MHz": 32.8, "highest_NQR_line_MHz": 7.02}, "Co2": {"Vzz_1e21_V_per_m2": -1.51, "asymmetry": 0.08, "Vzz_axis": "towards a neighbouring O", "isotope": "59Co", "quadrupole_coupling_size_MHz": 15.3, "highest_NQR_line_MHz": 3.27}, "O1": {"Vzz_1e21_V_per_m2": -3.26, "asymmetry": 0.07, "isotope": "17O", "quadrupole_coupling_size_MHz": 2.02, "highest_NQR_line_MHz": 0.604}, "O2": {"Vzz_1e21_V_per_m2": -3.36, "asymmetry": 0.08, "isotope": "17O", "quadrupole_coupling_size_MHz": 2.08, "highest_NQR_line_MHz": 0.623}, "O3": {"Vzz_1e21_V_per_m2": -2.32, "asymmetry": 0.09, "isotope": "17O", "quadrupole_coupling_size_MHz": 1.44, "highest_NQR_line_MHz": 0.431}}}, "ground_state": {"method": "r²SCAN+U", "program": "dft", "energy_above_hull_meV_per_atom": 14, "magnetic_order": "none"}, "notes_on_the_results": {"notes": ["By Löwdin's projections, Co1's d orbitals hold 7.28 electrons, and dxy + dx²−y² − (dxz + dyz)/2 − dz² is −0.04, with z along the axis of Vzz; Co2's d orbitals hold 7.29 electrons, and dxy + dx²−y² − (dxz + dyz)/2 − dz² is −0.04, with z along the axis of Vzz. These counts move charge from anions to cations, so they compare only between sites with like neighbours, and to about 0.03 electron. A positive imbalance makes Vzz more positive, but uneven p orbitals, which aren't counted, often outweigh it."]}, "run_times": {"this_property": ["r²SCAN+U single point with electric field gradients (28 atoms, 120 k-points): 29 s on 16 vCPUs (AMD EPYC).", "r²SCAN+U single point (28 atoms, 120 k-points): 33 s on 16 vCPUs (AMD EPYC).", "Together these used 17 vCPU-minutes."]}}